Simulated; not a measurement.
{"series": "Ions by the loss of O from OsOₙF, in the gas", "what_changes": "the number of O ligands, n", "about": "These values are gathered from the members' own records, and the series may have further members that aren't given here. A pair of members is compared in the methods that have both. The methods disagree on it if two put it in opposite orders, each by more than any stated margin, and it's otherwise too close to tell if one is within that margin. Signs are counted likewise. A percentage is null where the mean size is within the margin. Agreement between methods doesn't show that they're right.", "quantities": [{"quantity": "the threshold at 0 K of dissociative attachment, with the electron on what is lost, in eV", "methods_and_checks": ["A threshold is the least energy that an electron has to bring for the parts at rest, with no barrier or resonance calculated, and a negative one means that the step gives out energy. Single points in PySCF, in a triple-zeta basis with diffuse functions (quadruple zeta for CCSD(T)), on ωB97X-D3(BJ) structures, with a shared spin–orbit shift and, unless the value is vertical, zero-point energy. A member may never have been made. Each ion has the lowest form that any start reached. Other isomers weren't searched for, and may lie lower. Thresholds of attachment aren't checked against measurements."], "members": [{"member": "e⁻ + OsOF → OsF + O⁻", "note": "The spin–orbit shift, which is only rough for a transition metal's ions, is 0.59 eV for this value.", "ωB97M-V": 4.42, "PBE0-D3(BJ)": 4.48, "r²SCAN-D4": 4.46, "B2GP-PLYP-D3(BJ)": 4.84, "CCSD(T)": 4.66}, {"member": "e⁻ + OsO2F → OsOF + O⁻", "note": "ωB97M-V is 0.38 eV from CCSD(T) for this value, so the main value is unsure.", "ωB97M-V": 4.31, "PBE0-D3(BJ)": 4.69, "r²SCAN-D4": 5.3, "B2GP-PLYP-D3(BJ)": 4.9, "CCSD(T)": 4.69}, {"member": "e⁻ + OsO3F → OsO2F + O⁻", "ωB97M-V": 2.07, "PBE0-D3(BJ)": 2.46, "r²SCAN-D4": 2.83, "B2GP-PLYP-D3(BJ)": 2.45, "CCSD(T)": 2.38}], "agreement": {"margin": 0.05, "all methods": {"on_each_member's_sign": {"agree": 3, "disagree": 0}, "on_each_pair's_order": {"agree": 2, "disagree": 1}}, "PBE0-D3(BJ) against ωB97M-V": {"on_each_member's_sign": {"agree": 3, "disagree": 0}, "on_each_pair's_order": {"agree": 2, "disagree": 1}, "mean_difference": 0.277, "mean_absolute_difference_as_percent_of_the_mean_size": 7.7, "mean_absolute_difference_in_changes_between_members_as_percent_of_their_mean_size": 14.0}, "r²SCAN-D4 against ωB97M-V": {"on_each_member's_sign": {"agree": 3, "disagree": 0}, "on_each_pair's_order": {"agree": 2, "disagree": 1}, "mean_difference": 0.597, "mean_absolute_difference_as_percent_of_the_mean_size": 16.6, "mean_absolute_difference_in_changes_between_members_as_percent_of_their_mean_size": 40.4}, "B2GP-PLYP-D3(BJ) against ωB97M-V": {"on_each_member's_sign": {"agree": 3, "disagree": 0}, "on_each_pair's_order": {"agree": 2, "disagree": 1}, "mean_difference": 0.463, "mean_absolute_difference_as_percent_of_the_mean_size": 12.9, "mean_absolute_difference_in_changes_between_members_as_percent_of_their_mean_size": 8.9}, "CCSD(T) against ωB97M-V": {"on_each_member's_sign": {"agree": 3, "disagree": 0}, "on_each_pair's_order": {"agree": 2, "disagree": 0, "too_close_to_tell": 1}, "mean_difference": 0.31, "mean_absolute_difference_as_percent_of_the_mean_size": 8.6, "mean_absolute_difference_in_changes_between_members_as_percent_of_their_mean_size": 6.0}}}, {"quantity": "the threshold at 0 K of dissociative ionisation, in eV", "methods_and_checks": ["A threshold is the least energy that an electron has to bring for the parts at rest, with no barrier or resonance calculated, and a negative one means that the step gives out energy. Single points in PySCF, in a triple-zeta basis with diffuse functions (quadruple zeta for CCSD(T)), on ωB97X-D3(BJ) structures, with a shared spin–orbit shift and, unless the value is vertical, zero-point energy. A member may never have been made. Each ion has the lowest form that any start reached. Other isomers weren't searched for, and may lie lower. The check that follows covers only the members that are marked as within it. On 16 measured thresholds of dissociative ionisation (of halomethanes, three hydrides and three carbonyls), ωB97M-V is off by a mean of 0.25 eV (2.1%), which passes the limit of 3% that was set beforehand, as do its trends."], "members": [{"member": "e⁻ + OsOF → OsF⁺ + O + 2 e⁻", "note": "CCSD(T) is unsure, since its triples move it by 0.80 eV for this value.", "ωB97M-V": 14.81, "PBE0-D3(BJ)": 14.66, "r²SCAN-D4": 14.92, "B2GP-PLYP-D3(BJ)": 15.12, "CCSD(T)": 14.96}, {"member": "e⁻ + OsO2F → OsOF⁺ + O + 2 e⁻", "note": "The methods disagree on the spin of OsOF⁺: the triplet is lower in PBE0-D3(BJ) and r²SCAN-D4, by up to 0.13 eV. The relaxed OsOF⁺ is taken as the singlet in every method. CCSD(T) is unsure, since its triples move it by 0.62 eV for this value. Its own record has more doubts.", "ωB97M-V": 15.4, "PBE0-D3(BJ)": 15.59, "r²SCAN-D4": 16.09, "B2GP-PLYP-D3(BJ)": 15.77, "CCSD(T)": 15.63}, {"member": "e⁻ + OsO3F → OsO2F⁺ + O + 2 e⁻", "ωB97M-V": 13.85, "PBE0-D3(BJ)": 14.11, "r²SCAN-D4": 14.47, "B2GP-PLYP-D3(BJ)": 13.84, "CCSD(T)": 13.88}], "agreement": {"margin": 0.05, "all methods": {"on_each_member's_sign": {"agree": 3, "disagree": 0}, "on_each_pair's_order": {"agree": 3, "disagree": 0}}, "PBE0-D3(BJ) against ωB97M-V": {"on_each_member's_sign": {"agree": 3, "disagree": 0}, "on_each_pair's_order": {"agree": 3, "disagree": 0}, "mean_difference": 0.1, "mean_absolute_difference_as_percent_of_the_mean_size": 1.4, "mean_absolute_difference_in_changes_between_members_as_percent_of_their_mean_size": 26.5}, "r²SCAN-D4 against ωB97M-V": {"on_each_member's_sign": {"agree": 3, "disagree": 0}, "on_each_pair's_order": {"agree": 3, "disagree": 0}, "mean_difference": 0.473, "mean_absolute_difference_as_percent_of_the_mean_size": 3.2, "mean_absolute_difference_in_changes_between_members_as_percent_of_their_mean_size": 37.4}, "B2GP-PLYP-D3(BJ) against ωB97M-V": {"on_each_member's_sign": {"agree": 3, "disagree": 0}, "on_each_pair's_order": {"agree": 3, "disagree": 0}, "mean_difference": 0.223, "mean_absolute_difference_as_percent_of_the_mean_size": 1.6, "mean_absolute_difference_in_changes_between_members_as_percent_of_their_mean_size": 24.5}, "CCSD(T) against ωB97M-V": {"on_each_member's_sign": {"agree": 3, "disagree": 0}, "on_each_pair's_order": {"agree": 3, "disagree": 0}, "mean_difference": 0.137, "mean_absolute_difference_as_percent_of_the_mean_size": 0.9, "mean_absolute_difference_in_changes_between_members_as_percent_of_their_mean_size": 12.9}}}, {"quantity": "the threshold at 0 K of dissociative attachment, with the electron on what remains, in eV", "methods_and_checks": ["A threshold is the least energy that an electron has to bring for the parts at rest, with no barrier or resonance calculated, and a negative one means that the step gives out energy. Single points in PySCF, in a triple-zeta basis with diffuse functions (quadruple zeta for CCSD(T)), on ωB97X-D3(BJ) structures, with a shared spin–orbit shift and, unless the value is vertical, zero-point energy. A member may never have been made. Each ion has the lowest form that any start reached. Other isomers weren't searched for, and may lie lower. Thresholds of attachment aren't checked against measurements."], "members": [{"member": "e⁻ + OsOF → OsF⁻ + O", "note": "CCSD(T) is unsure, since its triples move it by 0.67 eV for this value.", "ωB97M-V": 4.29, "PBE0-D3(BJ)": 4.22, "r²SCAN-D4": 4.34, "B2GP-PLYP-D3(BJ)": 4.57, "CCSD(T)": 4.26}, {"member": "e⁻ + OsO2F → OsOF⁻ + O", "ωB97M-V": 3.17, "PBE0-D3(BJ)": 3.39, "r²SCAN-D4": 3.99, "B2GP-PLYP-D3(BJ)": 3.52, "CCSD(T)": 3.19}, {"member": "e⁻ + OsO3F → OsO2F⁻ + O", "note": "CCSD(T) is unsure, since its triples move it by 0.68 eV for this value.", "ωB97M-V": 0.9, "PBE0-D3(BJ)": 1.35, "r²SCAN-D4": 2.03, "B2GP-PLYP-D3(BJ)": 1.37, "CCSD(T)": 1.18}], "agreement": {"margin": 0.05, "all methods": {"on_each_member's_sign": {"agree": 3, "disagree": 0}, "on_each_pair's_order": {"agree": 3, "disagree": 0}}, "PBE0-D3(BJ) against ωB97M-V": {"on_each_member's_sign": {"agree": 3, "disagree": 0}, "on_each_pair's_order": {"agree": 3, "disagree": 0}, "mean_difference": 0.2, "mean_absolute_difference_as_percent_of_the_mean_size": 8.9, "mean_absolute_difference_in_changes_between_members_as_percent_of_their_mean_size": 15.3}, "r²SCAN-D4 against ωB97M-V": {"on_each_member's_sign": {"agree": 3, "disagree": 0}, "on_each_pair's_order": {"agree": 3, "disagree": 0}, "mean_difference": 0.667, "mean_absolute_difference_as_percent_of_the_mean_size": 23.9, "mean_absolute_difference_in_changes_between_members_as_percent_of_their_mean_size": 31.9}, "B2GP-PLYP-D3(BJ) against ωB97M-V": {"on_each_member's_sign": {"agree": 3, "disagree": 0}, "on_each_pair's_order": {"agree": 3, "disagree": 0}, "mean_difference": 0.367, "mean_absolute_difference_as_percent_of_the_mean_size": 13.2, "mean_absolute_difference_in_changes_between_members_as_percent_of_their_mean_size": 5.6}, "CCSD(T) against ωB97M-V": {"on_each_member's_sign": {"agree": 3, "disagree": 0}, "on_each_pair's_order": {"agree": 3, "disagree": 0}, "mean_difference": 0.09, "mean_absolute_difference_as_percent_of_the_mean_size": 3.9, "mean_absolute_difference_in_changes_between_members_as_percent_of_their_mean_size": 9.1}}}]}